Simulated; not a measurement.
{"formula": "Ca2MgIn9", "space_group": "P4/mmm", "property": "relaxed structure and formation energy", "method": {"name": "r²SCAN", "program": "dft", "known_error": "On alloys and other crystals with few anions or none in our tests, it missed measured formation enthalpies by 0.05 eV per atom and volumes by 1.5% on average. Its competing phases and elements may have used any of our builds. Put on one zero, their energies agreed within 0.13 meV per atom in nine of ten, but about one magnetic run in fifty ended in another state."}, "notes": ["A learned potential took the relaxation's first steps, and DFT finished it. No distortion of lower symmetry was looked for, except any that an order of spins or orbitals brings, so the crystal may be unstable against one.", "The hull is built from a list of measured and predicted phases of these elements, in the same method. Most of those were relaxed by a learned potential and then loosely by DFT, which in a few left the potential's cell as it was.", "The states at the Fermi level are averaged over about 0.1 eV.", "A label such as In1 counts that element's sites, in the structure's order.", "The formation energy is relative to fcc Ca, hcp Mg and tetragonal In.", "Our list of phases has no other structure of this formula, so none was compared."], "structure": {"cell": {"a": 4.67, "c": 13.894}, "sites": [["Ca", "2g", 0, 0, 0.3278], ["Mg", "1a", 0, 0, 0], ["In", "1c", 0.5, 0.5, 0], ["In", "2e", 0, 0.5, 0.5], ["In", "2h", 0.5, 0.5, 0.3368], ["In", "4i", 0, 0.5, 0.1575]], "relaxed_in": "r²SCAN", "before_relaxation": {"source": "a calculated one from the Alexandria database", "space_group": "P4/mmm", "cell": {"a": 4.697, "c": 14.123}, "sites": [["Ca", "2g", 0, 0, 0.3297], ["Mg", "1a", 0, 0, 0], ["In", "1c", 0.5, 0.5, 0], ["In", "2e", 0, 0.5, 0.5], ["In", "2h", 0.5, 0.5, 0.3392], ["In", "4i", 0, 0.5, 0.1599]]}}, "values": {"formation_energy_eV_per_atom": -0.299, "energy_above_hull_meV_per_atom": 25, "cohesive_energy_eV_per_atom": 2.59, "band_gap_eV": 0.0, "states_at_fermi_level_per_eV_per_atom": 0.43, "unenhanced_sommerfeld_coefficient_mJ_per_K2_per_mol_of_atoms": 1.0, "density_g_per_cm3": 6.23, "volume_Å3_per_atom": 25.25, "magnetic_order": "none", "dimensions_of_bonding": 3, "is_polar": false, "nearest_neighbours_Å": {"In–In": 3.2, "Mg–In": 3.2, "Ca–In": 3.3}, "neighbours": {"Ca": "12 In (4 at 3.30, 4 at 3.32 and 4 at 3.34 Å) [cuboctahedron]", "Mg": "12 In (8 at 3.20 and 4 at 3.30 Å) [cuboctahedron]", "In1": "8 In at 3.20 Å and 4 Mg at 3.30 Å [cuboctahedron]", "In2": "8 In (4 at 3.25 and 4 at 3.30 Å) and 4 Ca at 3.34 Å [cuboctahedron]", "In3": "8 In (4 at 3.25 and 4 at 3.42 Å) and 4 Ca at 3.30 Å [cuboctahedron]", "In4": "2 Mg at 3.20 Å, 8 In (2 at 3.20, 4 at 3.30 and 2 at 3.42 Å) and 2 Ca at 3.32 Å [cuboctahedron]"}, "lowest_mixture_of_other_formulas": [{"formula": "CaIn2", "space_group": "P6_3/mmc", "share_of_atoms": 0.5, "formation_energy_eV_per_atom": -0.594, "structure_is_from": "the Materials Project"}, {"formula": "Mg2In5", "space_group": "P4/mbm", "share_of_atoms": 0.292, "formation_energy_eV_per_atom": -0.096, "structure_is_by_analogy": true}, {"formula": "In", "share_of_atoms": 0.208}], "energy_above_that_mixture_meV_per_atom": 25}, "notes_on_the_results": {"notes": ["The relaxed crystal is itself among the listed phases, one from Alexandria.", "No moments survive from a start with parallel spins."]}, "run_times": {"relaxation_and_ground_state": ["The learned potential PET-MAD, first guess at the structure, which DFT may not use (12 atoms): 12 s on 4 vCPUs (AMD EPYC).", "r²SCAN single point, 4 runs (12 atoms): from 8 s (128 k-points, light settings) to 16 s (288 k-points) on 4 vCPUs (AMD EPYC), summing to 50 s.", "r²SCAN relaxation, 2 runs (12 atoms): 11 s (128 k-points, 5 steps) and 16 s (288 k-points, 4 steps) on 16 vCPUs (AMD EPYC).", "r²SCAN single point with band energies (12 atoms, 144 k-points, bands at 102 k-points): 13 s on 16 vCPUs (AMD EPYC).", "Together these used 15 vCPU-minutes."]}}